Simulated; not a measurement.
{"formula": "Mn(AsF6)2", "space_group": "I-42d", "property": "shifts of the vibrations at Γ with pressure", "method": {"name": "harmonic modes at Γ, from force constants by displacements in r²SCAN+U, in cells with 2% less and more volume, with the shape and atoms relaxed, in the same magnetic order", "program": "The DFT code, with our own scripts for the modes and their slopes", "known_error": "We haven't tested a magnet's slopes against measurement, but in 14 insulators without moments, half of 62 measured slopes, all under 10 cm⁻¹ per GPa, were met within 0.4."}, "notes": ["A Grüneisen parameter is −d ln ν/d ln V, and a slope is that times the frequency over the bulk modulus, both at zero pressure and 0 K.", "Under 50 cm⁻¹ neither a Grüneisen parameter nor a slope counts as a value, since a small error in the forces can change them much.", "In our tests, two codes' Grüneisen parameters differed by up to 0.15 for lines above 170 cm⁻¹, and mostly by up to 0.4 for those from 90 to 150, and none under 90 was compared. For a line near 90 cm⁻¹ that pressure softens fast, they were −5.9 and −4.4.", "Polar modes are taken at their transverse frequencies.", "The remaining notes are on the crystal's structure and ground state.", "In our tests on five chlorides and bromides, the gap in r²SCAN with a U was up to 1.5 eV too narrow. We have tested no fluoride, whose gap may be several eV too narrow.", "r²SCAN+U can choose the wrong magnetic order, or give one to a crystal that really has none."], "caution": "Some of these results are doubtful; see the notes after them.", "structure": {"cell": {"a": 7.496, "c": 15.316}, "sites": [["Mn", "4a", 0, 0, 0], ["As", "8c", 0, 0, 0.2185], ["F", "16e", 0.0405, 0.1514, 0.8672], ["F", "16e", 0.0445, 0.1605, 0.7068], ["F", "16e", 0.0634, 0.2287, 0.2158]], "relaxed_in": "r²SCAN+U (U = 1.7 eV on Mn)", "starting_structure": "a measured one from the Crystallography Open Database"}, "values": {"highest_mode_slope_cm-1_per_GPa": 4.7, "highest_mode_gruneisen_parameter": 0.12, "least_gruneisen_parameter_of_modes_from_50_cm-1": -0.03, "modes": [{"frequency_cm-1": 35, "symmetry": "E", "allowed_in": "Raman and infrared", "gruneisen_parameter": null, "slope_cm-1_per_GPa": null, "kinetic_energy_and_motion": "F 75%, As 25%; shifts AsF₆ groups"}, {"frequency_cm-1": 47, "symmetry": "E", "allowed_in": "Raman and infrared", "gruneisen_parameter": null, "slope_cm-1_per_GPa": null, "kinetic_energy_and_motion": "F 52%, As 40%; shifts AsF₆ groups"}, {"frequency_cm-1": 63, "symmetry": "E", "allowed_in": "Raman and infrared", "gruneisen_parameter": 1.4, "slope_cm-1_per_GPa": 4.4, "kinetic_energy_and_motion": "F 98%; turns AsF₆ groups"}, {"frequency_cm-1": 75, "symmetry": "E", "allowed_in": "Raman and infrared", "gruneisen_parameter": 0.8, "slope_cm-1_per_GPa": 2.9, "kinetic_energy_and_motion": "F 69%, As 22%"}, {"frequency_cm-1": 76, "symmetry": "B1", "allowed_in": "Raman", "gruneisen_parameter": 3.3, "slope_cm-1_per_GPa": 12.4, "kinetic_energy_and_motion": "F 92%; turns AsF₆ groups"}, {"frequency_cm-1": 77, "symmetry": "E", "allowed_in": "Raman and infrared", "gruneisen_parameter": 1.1, "slope_cm-1_per_GPa": 4.3, "kinetic_energy_and_motion": "F 61%, As 26%; shifts AsF₆ groups"}, {"frequency_cm-1": 90, "symmetry": "A1", "allowed_in": "Raman", "gruneisen_parameter": 2.5, "slope_cm-1_per_GPa": 11.2, "kinetic_energy_and_motion": "F 70%, As 30%; shifts AsF₆ groups"}, {"frequency_cm-1": 94, "symmetry": "A1", "allowed_in": "Raman", "gruneisen_parameter": 3.8, "slope_cm-1_per_GPa": 18.2, "kinetic_energy_and_motion": "F 92%; turns AsF₆ groups"}, {"frequency_cm-1": 101, "symmetry": "A2", "allowed_in": "neither Raman nor infrared", "gruneisen_parameter": 1.5, "slope_cm-1_per_GPa": 7.7, "kinetic_energy_and_motion": "F 71%, As 29%; shifts AsF₆ groups"}, {"frequency_cm-1": 103, "symmetry": "B2", "allowed_in": "Raman and infrared", "gruneisen_parameter": 1.0, "slope_cm-1_per_GPa": 5.2, "kinetic_energy_and_motion": "F 95%; turns AsF₆ groups"}, {"frequency_cm-1": 107, "symmetry": "B1", "allowed_in": "Raman", "gruneisen_parameter": 0.9, "slope_cm-1_per_GPa": 5.0, "kinetic_energy_and_motion": "F 47%, As 36%, Mn 17%; shifts AsF₆ groups"}, {"frequency_cm-1": 114, "symmetry": "E", "allowed_in": "Raman and infrared", "gruneisen_parameter": 0.7, "slope_cm-1_per_GPa": 3.7, "kinetic_energy_and_motion": "F 84%; turns AsF₆ groups"}, {"frequency_cm-1": 117, "symmetry": "E", "allowed_in": "Raman and infrared", "gruneisen_parameter": 0.6, "slope_cm-1_per_GPa": 3.4, "kinetic_energy_and_motion": "F 85%; turns AsF₆ groups"}, {"frequency_cm-1": 127, "symmetry": "A2", "allowed_in": "neither Raman nor infrared", "gruneisen_parameter": 2.6, "slope_cm-1_per_GPa": 16.6, "kinetic_energy_and_motion": "F 88%; turns AsF₆ groups"}, {"frequency_cm-1": 161, "symmetry": "B2", "allowed_in": "Raman and infrared", "gruneisen_parameter": 1.0, "slope_cm-1_per_GPa": 7.7, "kinetic_energy_and_motion": "Mn 80%, F 18%; stretches Mn–F"}, {"frequency_cm-1": 171, "symmetry": "B1", "allowed_in": "Raman", "gruneisen_parameter": 1.0, "slope_cm-1_per_GPa": 8.6, "kinetic_energy_and_motion": "Mn 71%, F 25%; stretches Mn–F"}, {"frequency_cm-1": 177, "symmetry": "E", "allowed_in": "Raman and infrared", "gruneisen_parameter": 0.85, "slope_cm-1_per_GPa": 7.5, "kinetic_energy_and_motion": "Mn 49%, F 46%"}, {"frequency_cm-1": 185, "symmetry": "E", "allowed_in": "Raman and infrared", "gruneisen_parameter": 0.68, "slope_cm-1_per_GPa": 6.3, "kinetic_energy_and_motion": "Mn 52%, F 45%"}, {"frequency_cm-1": 221, "symmetry": "A2", "allowed_in": "neither Raman nor infrared", "gruneisen_parameter": 0.11, "slope_cm-1_per_GPa": 1.2, "kinetic_energy_and_motion": "F 100%; bends AsF₆ groups"}, {"frequency_cm-1": 225, "symmetry": "B1", "allowed_in": "Raman", "gruneisen_parameter": 0.34, "slope_cm-1_per_GPa": 3.8, "kinetic_energy_and_motion": "F 100%; bends AsF₆ groups"}, {"frequency_cm-1": 226, "symmetry": "B2", "allowed_in": "Raman and infrared", "gruneisen_parameter": 0.3, "slope_cm-1_per_GPa": 3.5, "kinetic_energy_and_motion": "F 100%; bends AsF₆ groups"}, {"frequency_cm-1": 230, "symmetry": "A1", "allowed_in": "Raman", "gruneisen_parameter": 0.49, "slope_cm-1_per_GPa": 5.7, "kinetic_energy_and_motion": "F 100%; bends AsF₆ groups"}, {"frequency_cm-1": 245, "symmetry": "E", "allowed_in": "Raman and infrared", "gruneisen_parameter": 0.95, "slope_cm-1_per_GPa": 11.7, "kinetic_energy_and_motion": "F 91%; bends AsF₆ groups"}, {"frequency_cm-1": 250, "symmetry": "A2", "allowed_in": "neither Raman nor infrared", "gruneisen_parameter": 0.19, "slope_cm-1_per_GPa": 2.3, "kinetic_energy_and_motion": "F 100%; bends AsF₆ groups"}, {"frequency_cm-1": 255, "symmetry": "B2", "allowed_in": "Raman and infrared", "gruneisen_parameter": 0.25, "slope_cm-1_per_GPa": 3.2, "kinetic_energy_and_motion": "F 99%; bends AsF₆ groups"}, {"frequency_cm-1": 262, "symmetry": "B1", "allowed_in": "Raman", "gruneisen_parameter": 0.13, "slope_cm-1_per_GPa": 1.7, "kinetic_energy_and_motion": "F 97%; bends AsF₆ groups"}, {"frequency_cm-1": 264, "symmetry": "E", "allowed_in": "Raman and infrared", "gruneisen_parameter": 1.02, "slope_cm-1_per_GPa": 13.5, "kinetic_energy_and_motion": "F 93%; bends AsF₆ groups"}, {"frequency_cm-1": 268, "symmetry": "A1", "allowed_in": "Raman", "gruneisen_parameter": 0.19, "slope_cm-1_per_GPa": 2.6, "kinetic_energy_and_motion": "F 100%; bends AsF₆ groups"}, {"frequency_cm-1": 340, "symmetry": "E", "allowed_in": "Raman and infrared", "gruneisen_parameter": 0.15, "slope_cm-1_per_GPa": 2.6, "kinetic_energy_and_motion": "F 99%; bends AsF₆ groups"}, {"frequency_cm-1": 340, "symmetry": "A2", "allowed_in": "neither Raman nor infrared", "gruneisen_parameter": 0.33, "slope_cm-1_per_GPa": 5.5, "kinetic_energy_and_motion": "F 98%; bends AsF₆ groups"}, {"frequency_cm-1": 344, "symmetry": "B2", "allowed_in": "Raman and infrared", "gruneisen_parameter": 0.45, "slope_cm-1_per_GPa": 7.8, "kinetic_energy_and_motion": "F 99%; bends AsF₆ groups"}, {"frequency_cm-1": 348, "symmetry": "A1", "allowed_in": "Raman", "gruneisen_parameter": 0.37, "slope_cm-1_per_GPa": 6.4, "kinetic_energy_and_motion": "F 100%; bends AsF₆ groups"}, {"frequency_cm-1": 355, "symmetry": "E", "allowed_in": "Raman and infrared", "gruneisen_parameter": 0.12, "slope_cm-1_per_GPa": 2.1, "kinetic_energy_and_motion": "F 95%; bends AsF₆ groups"}, {"frequency_cm-1": 356, "symmetry": "B1", "allowed_in": "Raman", "gruneisen_parameter": 0.49, "slope_cm-1_per_GPa": 8.7, "kinetic_energy_and_motion": "F 100%; bends AsF₆ groups"}, {"frequency_cm-1": 361, "symmetry": "B2", "allowed_in": "Raman and infrared", "gruneisen_parameter": 0.07, "slope_cm-1_per_GPa": 1.3, "kinetic_energy_and_motion": "F 72%, As 27%; bends AsF₆ groups"}, {"frequency_cm-1": 365, "symmetry": "A2", "allowed_in": "neither Raman nor infrared", "gruneisen_parameter": 0.1, "slope_cm-1_per_GPa": 1.9, "kinetic_energy_and_motion": "F 84%, As 16%; bends AsF₆ groups"}, {"frequency_cm-1": 367, "symmetry": "A1", "allowed_in": "Raman", "gruneisen_parameter": 0.13, "slope_cm-1_per_GPa": 2.4, "kinetic_energy_and_motion": "F 77%, As 23%; bends AsF₆ groups"}, {"frequency_cm-1": 371, "symmetry": "E", "allowed_in": "Raman and infrared", "gruneisen_parameter": 0.03, "slope_cm-1_per_GPa": 0.6, "kinetic_energy_and_motion": "F 61%, As 37%; bends AsF₆ groups"}, {"frequency_cm-1": 379, "symmetry": "B1", "allowed_in": "Raman", "gruneisen_parameter": 0.13, "slope_cm-1_per_GPa": 2.4, "kinetic_energy_and_motion": "F 92%; bends AsF₆ groups"}, {"frequency_cm-1": 385, "symmetry": "E", "allowed_in": "Raman and infrared", "gruneisen_parameter": 0.14, "slope_cm-1_per_GPa": 2.6, "kinetic_energy_and_motion": "F 75%, As 24%; bends AsF₆ groups"}, {"frequency_cm-1": 395, "symmetry": "A1", "allowed_in": "Raman", "gruneisen_parameter": 0.13, "slope_cm-1_per_GPa": 2.6, "kinetic_energy_and_motion": "F 91%; bends AsF₆ groups"}, {"frequency_cm-1": 403, "symmetry": "B2", "allowed_in": "Raman and infrared", "gruneisen_parameter": -0.03, "slope_cm-1_per_GPa": -0.7, "kinetic_energy_and_motion": "F 92%; bends AsF₆ groups"}, {"frequency_cm-1": 403, "symmetry": "E", "allowed_in": "Raman and infrared", "gruneisen_parameter": 0.37, "slope_cm-1_per_GPa": 7.5, "kinetic_energy_and_motion": "F 63%, As 32%; bends AsF₆ groups"}, {"frequency_cm-1": 408, "symmetry": "B1", "allowed_in": "Raman", "gruneisen_parameter": 0.1, "slope_cm-1_per_GPa": 2.1, "kinetic_energy_and_motion": "F 80%, As 19%; bends AsF₆ groups"}, {"frequency_cm-1": 414, "symmetry": "E", "allowed_in": "Raman and infrared", "gruneisen_parameter": 0.35, "slope_cm-1_per_GPa": 7.2, "kinetic_energy_and_motion": "F 63%, As 30%; bends AsF₆ groups"}, {"frequency_cm-1": 418, "symmetry": "A2", "allowed_in": "neither Raman nor infrared", "gruneisen_parameter": -0.03, "slope_cm-1_per_GPa": -0.6, "kinetic_energy_and_motion": "F 90%; bends AsF₆ groups"}, {"frequency_cm-1": 527, "symmetry": "B1", "allowed_in": "Raman", "gruneisen_parameter": 0.41, "slope_cm-1_per_GPa": 10.9, "kinetic_energy_and_motion": "F 100%; stretches As–F antisymmetrically"}, {"frequency_cm-1": 528, "symmetry": "B2", "allowed_in": "Raman and infrared", "gruneisen_parameter": 0.33, "slope_cm-1_per_GPa": 8.7, "kinetic_energy_and_motion": "F 100%; stretches As–F antisymmetrically"}, {"frequency_cm-1": 542, "symmetry": "A1", "allowed_in": "Raman", "gruneisen_parameter": 0.23, "slope_cm-1_per_GPa": 6.3, "kinetic_energy_and_motion": "F 100%; stretches As–F antisymmetrically"}, {"frequency_cm-1": 552, "symmetry": "E", "allowed_in": "Raman and infrared", "gruneisen_parameter": 0.21, "slope_cm-1_per_GPa": 5.8, "kinetic_energy_and_motion": "F 95%; stretches As–F antisymmetrically"}, {"frequency_cm-1": 556, "symmetry": "E", "allowed_in": "Raman and infrared", "gruneisen_parameter": 0.25, "slope_cm-1_per_GPa": 6.9, "kinetic_energy_and_motion": "F 95%; stretches As–F antisymmetrically"}, {"frequency_cm-1": 580, "symmetry": "A2", "allowed_in": "neither Raman nor infrared", "gruneisen_parameter": 0.24, "slope_cm-1_per_GPa": 7.1, "kinetic_energy_and_motion": "F 100%; stretches As–F antisymmetrically"}, {"frequency_cm-1": 595, "symmetry": "E", "allowed_in": "Raman and infrared", "gruneisen_parameter": 0.4, "slope_cm-1_per_GPa": 11.9, "kinetic_energy_and_motion": "F 80%, As 20%; stretches As–F antisymmetrically"}, {"frequency_cm-1": 602, "symmetry": "E", "allowed_in": "Raman and infrared", "gruneisen_parameter": 0.4, "slope_cm-1_per_GPa": 11.9, "kinetic_energy_and_motion": "F 75%, As 25%; stretches As–F antisymmetrically"}, {"frequency_cm-1": 649, "symmetry": "B2", "allowed_in": "Raman and infrared", "gruneisen_parameter": 0.15, "slope_cm-1_per_GPa": 4.9, "kinetic_energy_and_motion": "F 93%; stretches As–F"}, {"frequency_cm-1": 652, "symmetry": "A2", "allowed_in": "neither Raman nor infrared", "gruneisen_parameter": 0.12, "slope_cm-1_per_GPa": 3.9, "kinetic_energy_and_motion": "F 94%; stretches As–F"}, {"frequency_cm-1": 654, "symmetry": "B1", "allowed_in": "Raman", "gruneisen_parameter": 0.15, "slope_cm-1_per_GPa": 4.9, "kinetic_energy_and_motion": "F 94%; stretches As–F"}, {"frequency_cm-1": 659, "symmetry": "A1", "allowed_in": "Raman", "gruneisen_parameter": 0.17, "slope_cm-1_per_GPa": 5.8, "kinetic_energy_and_motion": "F 95%; stretches As–F"}, {"frequency_cm-1": 741, "symmetry": "B2", "allowed_in": "Raman and infrared", "gruneisen_parameter": 0.05, "slope_cm-1_per_GPa": 1.9, "kinetic_energy_and_motion": "F 80%, As 20%; stretches As–F antisymmetrically"}, {"frequency_cm-1": 747, "symmetry": "E", "allowed_in": "Raman and infrared", "gruneisen_parameter": 0.05, "slope_cm-1_per_GPa": 2.0, "kinetic_energy_and_motion": "F 72%, As 27%; stretches As–F antisymmetrically"}, {"frequency_cm-1": 751, "symmetry": "A2", "allowed_in": "neither Raman nor infrared", "gruneisen_parameter": 0.05, "slope_cm-1_per_GPa": 1.9, "kinetic_energy_and_motion": "F 76%, As 24%; stretches As–F antisymmetrically"}, {"frequency_cm-1": 752, "symmetry": "A1", "allowed_in": "Raman", "gruneisen_parameter": 0.09, "slope_cm-1_per_GPa": 3.4, "kinetic_energy_and_motion": "F 78%, As 22%; stretches As–F antisymmetrically"}, {"frequency_cm-1": 755, "symmetry": "E", "allowed_in": "Raman and infrared", "gruneisen_parameter": 0.1, "slope_cm-1_per_GPa": 3.9, "kinetic_energy_and_motion": "F 74%, As 26%; stretches As–F antisymmetrically"}, {"frequency_cm-1": 764, "symmetry": "B1", "allowed_in": "Raman", "gruneisen_parameter": 0.12, "slope_cm-1_per_GPa": 4.7, "kinetic_energy_and_motion": "F 74%, As 25%; stretches As–F antisymmetrically"}], "bulk_modulus_GPa": 20, "percent_change_of_axes_for_1_percent_of_volume": {"a": 0.35, "c": 0.29}}, "ground_state": {"method": "r²SCAN+U", "program": "dft", "energy_above_hull_meV_per_atom": 0, "magnetic_order": "antiferromagnetic", "kind_of_order_is_decided_in_this_method": false}, "notes_on_the_results": {"notes": ["In its harmonic spectrum, by frozen waves, a mode at Γ or on the zone's boundary is too soft, beside the calculation's noise, to be sure of its frequency or that it's real.", "The remaining notes are on the crystal's structure and ground state.", "The magnetic order is undecided, since the lowest states are too close to rank with confidence.", "The gap depends on the order: in r²SCAN+U and on the same k-points, another state, with a net moment of 5.0 μB per formula unit, has a gap that is 0.16 eV narrower."]}, "run_times": {"this_property": ["r²SCAN+U relaxation in a fixed cell, 5 runs (30 atoms, 5×5×5 k-mesh, spin-polarised): from 52 s (1 step) to 1.9 min (6 steps) on 16 vCPUs, summing to 6.7 min.", "r²SCAN+U finite-difference Γ-point phonons with their ground state, 3 runs (30 atoms, 3×3×3 k-mesh, spin-polarised): 8.1 to 10 min each on 16 vCPUs (AMD EPYC), summing to 28 min.", "Together these used 9.3 vCPU-hours."]}}